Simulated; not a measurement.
{"formula": "Cs2I4O11", "space_group": "P2_1/c", "property": "point defect", "of": {"defect": "Ho on Cs's site", "site": ["Cs", "4e", 0.37, 0.2474, 0.4288]}, "method": {"name": "r²SCAN supercell at one k-point, searched from several starting structures in PBEsol, corrected for its size, and set against HSE06's band edges, with the 4f electrons of Ho held in the core, as many as Ho³⁺ has", "program": "VASP 6.6.1, with our DFT code for the band edges and the permittivity, and pydefect 0.10.1 for the correction", "known_error": "This sort of defect wasn't checked systematically, but donors' levels deeper than 0.1 eV were 0.4 eV from measured ones on average, and anion vacancies' 0.6 eV; any level at which the 4f shell of Ho gains or loses an electron is missing, and so is any charge that needs one; formation energies were 0.5 eV off for Schottky and Frenkel pairs, nearly all in halides, and a like calculation of neutral oxygen vacancies was 0.8 eV off."}, "notes": ["Charges from +2 to 0 were calculated, in a supercell of 136 atoms whose images lie 14.8 Å apart. There, at one mean-value k-point, away from Γ, VASP relaxed twelve defect structures with PBEsol, and then, with r²SCAN, the best at each charge that the defect held. A relaxation stops, often at its first step in the second functional, once it is predicted to gain under 4 meV more in the first or 8 meV in the second, and that gain is counted. One that runs out of steps may have up to 50 meV left. The size correction (after Kumagai and Oba) uses a static permittivity of 9 to 34 by axis. Of two sites it is on the one that is lowest at a charge of +2, by 0.37 eV in PBEsol. Its other charges were started only there, and on another site its levels may differ.", "The remaining notes are on the crystal's structure and ground state.", "The gap in r²SCAN is typically 20 to 30% too narrow, by our tests."], "caution": "Some of these results are doubtful; see the notes after them.", "structure": {"cell": {"a": 12.818, "b": 7.474, "c": 16.241, "beta": 121.85}, "sites": [["Cs", "4e", 0.1247, 0.2459, 0.0606], ["Cs", "4e", 0.37, 0.2474, 0.4288], ["I", "4e", 0.009, 0.5166, 0.2343], ["I", "4e", 0.2324, 0.7207, 0.731], ["I", "4e", 0.27, 0.7232, 0.4953], ["I", "4e", 0.4929, 0.037, 0.738], ["O", "4e", 0.0613, 0.7455, 0.7202], ["O", "4e", 0.0776, 0.5317, 0.8936], ["O", "4e", 0.1074, 0.1147, 0.2501], ["O", "4e", 0.1583, 0.6781, 0.6033], ["O", "4e", 0.1635, 0.548, 0.4208], ["O", "4e", 0.2371, 0.5387, 0.2347], ["O", "4e", 0.3286, 0.7066, 0.9201], ["O", "4e", 0.3867, 0.1142, 0.2433], ["O", "4e", 0.3975, 0.0349, 0.6078], ["O", "4e", 0.3979, 0.5791, 0.5774], ["O", "4e", 0.4109, 0.7452, 0.7521]], "relaxed_in": "r²SCAN", "starting_structure": "a measured one from the Crystallography Open Database"}, "values": {"host_band_gap_eV": 4.33, "stable_charges": [2, 0], "further_charges_may_be_stable": true, "transition_levels": [{"charges": "+2/0", "above_valence_band_eV": 2.41, "below_conduction_band_eV": 1.92}], "formation_energy_with_fermi_level_at_valence_band_top_eV": {"+2": -0.1, "+1": 2.65, "0": 4.71}, "formation_energy_with_fermi_level_in_mid_gap_eV": 4.23, "growth_for_these_energies": {"chemical_potentials_from_elements_at_0_K_eV": {"Ho": -11.01, "Cs": -4.14}, "in_equilibrium_with": ["solid CsIO₃ from the Materials Project", "solid HoI₃O₉ from the Materials Project"]}, "capture_of_a_carrier": {"charge_before": 1, "captures": "electron", "zero_phonon_line_eV": 2.26, "relaxation_energy_eV": 1.43, "mean_phonon_energy_meV": null, "huang_rhys_factor": null, "classical_barrier_to_nonradiative_capture_eV": null, "emission_peak_if_radiative_eV": 0.83, "emission_width_at_300_K_eV": 0.69}}, "ground_state": {"method": "r²SCAN", "program": "our DFT code", "energy_above_hull_meV_per_atom": 0, "magnetic_order": "none"}, "notes_on_the_results": {"notes": ["Aligned by the mean electrostatic potential, HSE06's valence-band top lies 0.59 eV below r²SCAN's, and its conduction-band bottom 0.26 eV above r²SCAN's, whose gap is 3.48 eV with the supercell's settings. These values leave out spin–orbit coupling, which narrows the ground state's gap by 0.07 eV. Unless it is said below, a deep level stays put while those edges move, so its depth changes by that edge's shift.", "The level (+2/0) takes more than one electron at once (negative U), and there the charge +1 lies 0.34 eV higher.", "At a charge of +2, it has 5 O at 2.16 to 2.35 Å, where Cs had 9 O at 3.17 to 3.45 Å (of which 4 O are now 3.90 to 4.48 Å away), and lies 1.2 Å off the site, and 3 O atoms have moved 1.0 to 1.3 Å towards the defect's site. At a charge of 0, it has 5 O at 2.14 to 2.35 Å, where Cs had 9 O at 3.17 to 3.45 Å (of which 4 O are now 3.95 to 4.58 Å away), and lies 1.3 Å off the site, and 2 O atoms have moved 1.2 to 1.3 Å towards the defect's site.", "By these energies the crystal can't form from I₂ and O₂ at 1000 K and 1 bar (−1.06 eV for I and −1.10 eV for O), so the growth that needs the least of those gases is taken, whether or not it is the best.", "At a charge of +1 the defect can capture an electron from the conduction-band bottom, which frees 2.26 eV. The atoms then rearrange, by 39.3 amu^½ Å in mass-weighted distance, and give 1.43 eV to phonons, so the emission peaks at 0.83 eV. Of that relaxation, 0.26 eV is the correction for the cell's size, mostly for the ions' polarisation beyond it. The motion and its forces are only those within the cell. An atom moves by 1.5 Å or more, so that distance is too long if a like site lies nearer. By the forces that set off that motion, the phonons' mean energy is 37 meV, and so the Huang–Rhys factor is 39. That makes the band 0.54 eV wide at half its height in the cold, and 0.69 eV at 300 K. The two states' parabolas cross 0.12 eV up, which is the classical barrier to capture without light. Any error in HSE06's gap passes into these energies. This capture is at the level (+1/0), 2.07 eV above the valence-band top and 2.26 eV below the conduction-band bottom. That isn't among the levels above, since the state at a charge of +1 misses being stable by 0.34 eV where it comes nearest. In that state, with one unpaired electron and 48% of the atoms' spin on one I, it has 5 O at 2.17 to 2.36 Å, where Cs had 9 O at 3.17 to 3.45 Å (of which 4 O are now 3.97 to 4.57 Å away), and lies 1.2 Å off the site, and 3 O atoms have moved 1.0 to 1.3 Å towards the defect's site. One pair of parabolas doesn't describe so long a move, so the phonons' energy, the Huang–Rhys factor and the barrier can't be trusted. This isn't the light of a transition within Ho's own d or f shells, which wasn't calculated. The electron is taken from its band's edge, though by this method it first traps itself in this crystal, by 1.68 eV, which would lower the zero-phonon line by as much. In our tests in GaN, this method's emission peaks were 0.15 to 0.9 eV too low.", "The 4f electrons of Ho are held in the core, so any band edge, level or trapping that they would bring is left out. No run was made at a negative charge, since the search stops where PBEsol shows no level of the defect's own for more electrons, so such a state isn't ruled out.", "With the Fermi level less than 0.05 eV above the valence-band top its energy is below zero, so it would form until it had pushed the Fermi level back.", "Only the nearest neighbours are listed, so longer bonds may be left out. HSE06 often makes so wide a gap too narrow, by a few tenths of an eV or, in the widest, by over 2 eV, so levels may lie further from one edge or both than is given, and one just inside the true gap may be missed. The edges' error also passes into the formation energies of charged states, and of those with a shallow or localised carrier."]}, "run_times": {"this_property": ["Our DFT code, r²SCAN single point (68 atoms, 12 k-points): 31 s on 16 vCPUs (Intel Xeon).", "Our DFT code, HSE06 single point with band energies (68 atoms, 4 k-points, bands at 2 k-points): 6.9 min on 32 vCPUs (Intel Xeon).", "Our DFT code, r²SCAN single point with band energies (68 atoms, 16 k-points, bands at 4 k-points): 35 s on 16 vCPUs (Intel Xeon).", "Our DFT code, r²SCAN DFPT Γ-point phonons, permittivity and Born charges with their ground state (68 atoms, 12 k-points, further k-points of its own for the field's response): 17 min on 16 vCPUs (Intel Xeon).", "pydefect, finite-size charge corrections, 10 runs: 2 to 5 s each on 4 vCPUs, summing to 30 s.", "Its runs, timed or not, include those on the perfect crystal, and any on an element, but not those behind its hull of competing phases."]}}